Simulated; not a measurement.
{"formula": "BaS4O13", "space_group": "C2/c", "property": "band gap", "method": {"name": "HSE06, without phonons or spin–orbit coupling, but for the values that name the coupling", "program": "dft"}, "notes": ["Coordinates of k are in the reciprocal axes of the conventional cell."], "values": {"band_gap_eV": 7.05, "gap_type": "direct", "valence_top_at": "Γ", "conduction_bottom_at": "Γ", "least_direct_gap_eV": 7.05, "band_gap_with_spin_orbit_eV": 7.05}, "structure": {"cell": {"a": 9.312, "b": 11.847, "c": 9.63, "beta": 98.3}, "sites": [["Ba", "4e", 0, 0.1968, 0.25], ["S", "8f", 0.0964, 0.3274, 0.8821], ["S", "8f", 0.243, 0.0446, 0.5755], ["O", "4e", 0, 0.6092, 0.25], ["O", "8f", 0.0024, 0.2603, 0.9527], ["O", "8f", 0.1292, 0.0152, 0.1293], ["O", "8f", 0.1399, 0.4313, 0.9713], ["O", "8f", 0.157, 0.3938, 0.3257], ["O", "8f", 0.2097, 0.0919, 0.4377], ["O", "8f", 0.2152, 0.2743, 0.8302]], "relaxed_in": "r²SCAN", "starting_structure": "a calculated one from the Materials Project"}, "ground_state": {"method": "r²SCAN", "program": "dft", "energy_above_hull_meV_per_atom": 0, "band_gap_eV": 5.73, "magnetic_order": "none"}, "notes_on_the_results": {"notes": ["The valence bands are as high at a point near k = (0.44, 0, −0.04), to within 0.01 eV.", "Spin–orbit coupling doesn't change the gap in r²SCAN on this structure, and so is taken not to change HSE06's."], "on_the_method": {"known_error": "In our tests on 19 crystals other than halides to which it gave over 6 eV, HSE06 missed the measured gap, mostly an edge of absorption, by 0.65 eV on average, and was usually too narrow."}}, "run_times": {"this_property": ["HSE06 single point with band energies (36 atoms, 12 k-points, bands at 1 k-point): 24 s on 16 vCPUs (AMD EPYC).", "r²SCAN+SOC single point with band energies (36 atoms, 18 k-points, with a search for the band edges over many further k-points): 25 s on 16 vCPUs (AMD EPYC).", "Together these used 13 vCPU-minutes.", "Of these, the runs added for a study of the band edges with spin–orbit coupling (methods run: r²SCAN+SOC) used 6.7 vCPU-minutes.", "A calculation may also rest on runs that weren't added for it."]}}